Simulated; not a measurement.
{"formula": "Rb4U3PuSe8", "space_group": "R-3m", "property": "orbital make-up of the electronic states", "method": {"name": "r²SCAN+rVV10, with Löwdin's projections of the states", "program": "our DFT code", "known_error": "In our tests on 61 crystals, our DFT code and VASP agreed within 0.05 eV on a centre and 1 point on a share nine times in ten, but another choice of orbitals often changes a share by 10 to 60% of itself, and typically moves a centre by 0.1 eV, or by 0.3 for an early metal's d and 0.7 for a metal's p."}, "notes": ["Our DFT code projects the states on free atoms' orbitals, made orthogonal by Löwdin's method, and our own script averages over energy, so counts and shares are approximate.", "A shell's centre is the mean energy of the middle 80% of its filled states, over all its element's atoms, and its marks are the means around their 10% and 90% points. Its count includes its share of the bonds, so a formally empty shell has one too.", "Energies are from the Fermi level, and states are counted down to −12 eV, or −17 for Rb 4p, U 6d, Pu 6d and Se 4p. A shell may have gaps between its marks, so its centre is a mean and needn't be a level. Weight in a distant band can pull a mark far out, and the centre too.", "In reality the 5f states of U and Pu are much changed by spin–orbit coupling and by correlation, which are left out, so their figures are only a rough guide.", "Densities of states are of both spins, and are converged to about 5%, except beside narrow peaks and in dips. Those at the Fermi level are averaged over about 0.1 eV, so beside a steep edge they take in its tail.", "The empty d shell of Rb isn't projected on, though those of Ca, Sr and Ba are. So the other atoms' figures take in part of that weight, and can read up to about a fifth higher than they would beside one of those three.", "The rest of the states lies in shells that aren't named, such as most elements' outer s, or in no orbital, as between the atoms. Most metals' empty p shells aren't projected on, so their neighbours' counts and shares take in part of that weight.", "The d shells of U and Pu are wide enough to take in part of the neighbours' states, so their weight in the filled states and at the Fermi level can be too high.", "These states are calculated without spin–orbit coupling, which would split Rb 4p and Se 4p.", "The remaining notes are on the crystal's structure and ground state.", "A partly filled 5f shell has several states in r²SCAN, and a calculation can end in one that is up to 0.1 eV per atom above the lowest, with another gap and another ranking of the magnetic orders.", "The ground state's moments on uranium and plutonium are the spins alone, without the orbital moments that spin–orbit coupling brings. The real moments on uranium and plutonium, and their order, may be quite different, or they may vanish.", "r²SCAN puts the filled 5f levels of uranium and plutonium too high and the empty ones too low, which can close a gap, and then makes its magnetic order unreliable.", "r²SCAN+rVV10 can give a metal moments that are too large, or that the real one lacks, and can choose the wrong order."], "caution": "The crystal's structure or ground state is in some doubt; see the notes after the results.", "structure": {"cell": {"a": 8.634, "c": 23.721}, "sites": [["Rb", "3a", 0, 0, 0], ["Rb", "9e", 0.5, 0, 0], ["U", "9d", 0.5, 0, 0.5], ["Pu", "3b", 0, 0, 0.5], ["Se", "6c", 0, 0, 0.2342], ["Se", "18h", 0.1659, 0.8341, 0.0994]], "relaxed_in": "r²SCAN+rVV10", "starting_structure": "a calculated one from the Alexandria database"}, "values": {"filled_shells": {"Rb 4p": {"electrons_per_atom": 6.0, "centre_eV": -12.38, "lower_mark_eV": -12.8, "upper_mark_eV": -12.2}, "U 6d": {"electrons_per_atom": 2.0, "centre_eV": null, "lower_mark_eV": null, "upper_mark_eV": -2.7}, "U 5f": {"electrons_per_atom": 3.1, "centre_eV": -0.52, "lower_mark_eV": -2.4, "upper_mark_eV": -0.2}, "Pu 6d": {"electrons_per_atom": 1.9, "centre_eV": null, "lower_mark_eV": null, "upper_mark_eV": -2.5}, "Pu 5f": {"electrons_per_atom": 5.4, "centre_eV": -1.14, "lower_mark_eV": -2.3, "upper_mark_eV": -0.6}, "Se 4p": {"electrons_per_atom": 4.7, "centre_eV": -3.43, "lower_mark_eV": -4.5, "upper_mark_eV": -2.7}}, "states_at_the_fermi_level_per_eV_per_atom": 0.19, "shares_at_the_fermi_level_percent": {"Pu 5f": 50, "U 5f": 34, "U 6d": 6, "Se 4p": 5, "Pu 6d": 2, "the rest": 2}, "states_at_the_fermi_level_per_eV_per_atom_of_its_element": {"U 6d": 0.066, "U 5f": 0.35, "Pu 6d": 0.05, "Pu 5f": 1.53, "Se 4p": 0.019}}, "ground_state": {"method": "r²SCAN+rVV10", "program": "our DFT code", "energy_above_hull_meV_per_atom": 0, "magnetic_order": "ferromagnetic", "kind_of_order_is_decided_in_this_method": false}, "notes_on_the_results": {"notes": ["Part of U 6d lies far down, among the s bands, which pull its lower mark down to −13.5 eV, and can pull its centre too, which comes out at −4.80 eV, so neither is given as a value.", "Part of Pu 6d lies far down, among the s bands, which pull its lower mark down to −13.6 eV, and can pull its centre too, which comes out at −5.16 eV, so neither is given as a value.", "Within 1.5 eV of the Fermi level the density of states, per eV and atom and averaged over about 0.1 eV, is highest (1.64) at +1.25 eV. Within 1.5 eV of the Fermi level it is lowest (0.16) at +0.45 eV.", "The remaining notes are on the crystal's structure and ground state.", "The ground state's bands, in r²SCAN+rVV10, touch or overlap only slightly, and that functional can close a real gap.", "Spin–orbit coupling takes the ground state's density of states at the Fermi level from 0.19 to 0.36 per eV per atom."]}, "run_times": {"this_property": ["Our DFT code, r²SCAN+rVV10 single point with density of states (16 atoms, 5×5×5 k-mesh, 9×9×9 k-mesh for the density of states, spin-polarised): 25 min on 32 vCPUs (Intel Xeon)."]}}